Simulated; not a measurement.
{"material": "Ru(0001) on RuSi(110) (caesium chloride structure)", "family": "metal films on silicides and a germanide", "design": {"metal": "Ru(0001)", "substrate": "RuSi(110)"}, "interface": "Ru(0001) on RuSi(110) (caesium chloride structure)", "metal_structure": "hcp", "model": "A clean film on a clean face, at 0 K. It is strained to a common cell with at least six of its atoms to a layer, and never to a smaller one or a multiple of that, even where the two lattices match, so it usually meets the face at many different sites. The work of adhesion is the work to part them, or twice the metal's surface energy if that is less. The contact angle follows from it by the Young–Dupré equation.", "method": "r²SCAN+rVV10 with PAW at 450 eV, in the DFT code. The learned potential PET-MAD searched for the face's reconstruction and the film's placing, and DFT relaxed the lowest that it found, with the ceramic's lower half held and the film's outer layers rigid. There is no dipole correction. Each material's crystal and surface energy, and an insulator's band edges, were calculated once beforehand, and aren't among this design's timed runs.", "check_against_measurements": {"summary": "No measurement of wetting was found for these crystals, so the values are unchecked. On insulating oxides and halides, the same method's changes were 0.73 J/m² off, against 0.84 for predicting none.", "properties": {}}, "work_of_adhesion_J_per_m2": 4.88, "work_to_part_J_per_m2": 4.88, "work_to_part_before_sides_relax_J_per_m2": 5.11, "work_to_part_by_PET_MAD_J_per_m2": 4.06, "given_back_as_sides_relax_J_per_m2": {"film": 0.14, "ceramic": 0.09}, "contact_angle_degrees": 60, "metal_surface_energy_J_per_m2": 3.24, "ceramic_surface_energy_mean_of_both_faces_J_per_m2": 2.08, "first_layer_above_highest_ceramic_atom_angstrom": 2.04, "first_layer_to_nearest_ceramic_atom": {"Ru–Si": {"least_angstrom": 2.43, "mean_angstrom": 2.56, "film_atoms": 15, "film_atoms_near_the_least": 13, "near_means_within_angstrom": 0.35}, "Ru–Ru": {"least_angstrom": 2.64, "mean_angstrom": 2.71, "film_atoms": 15, "film_atoms_near_the_least": 15, "near_means_within_angstrom": 0.35}}, "in_the_top_angstrom_of_a_cell_of_the_bare_face": "1 Si and 1 Ru", "area_angstrom2": 95.7, "film_principal_strains": [0.0171, -0.0034], "angle_as_laid_between_film_shortest_in_plane_bond_and_face_shortest_repeat_degrees": 5.8, "k_mesh": [4, 2, 1], "crystals": ["RuSi is indexed in Pm-3m, with a = 2.908 Å, as DFT relaxed it. It started from the Materials Project's entry mp-381, which PET-MAD relaxed first."], "structure_relaxed_by_PET_MAD": {"cell_angstrom": [[-4.113, 5.816, 0.0], [-12.338, -5.816, 0.0], [0.0, 0.0, 25.792]], "elements": ["Si", "Si", "Si", "Si", "Si", "Si", "Si", "Si", "Ru", "Ru", "Ru", "Ru", "Ru", "Ru", "Ru", "Ru", "Si", "Si", "Si", "Si", "Si", "Si", "Si", "Si", "Ru", "Ru", "Ru", "Ru", "Ru", "Ru", "Ru", "Ru", "Si", "Si", "Si", "Si", "Si", "Si", "Si", "Si", "Ru", "Ru", "Ru", "Ru", "Ru", "Ru", "Ru", "Ru", "Si", "Si", "Si", "Si", "Si", "Si", "Si", "Si", "Ru", "Ru", "Ru", "Ru", "Ru", "Ru", "Ru", "Ru", "Ru", "Ru", "Ru", "Ru", "Ru", "Ru", "Ru", "Ru", "Ru", "Ru", "Ru", "Ru", "Ru", "Ru", "Ru", "Ru", "Ru", "Ru", "Ru", "Ru", "Ru", "Ru", "Ru", "Ru", "Ru", "Ru", "Ru", "Ru", "Ru", "Ru", "Ru", "Ru", "Ru", "Ru", "Ru", "Ru", "Ru", "Ru", "Ru", "Ru", "Ru", "Ru", "Ru", "Ru", "Ru", "Ru", "Ru", "Ru", "Ru", "Ru", "Ru", "Ru", "Ru", "Ru", "Ru", "Ru", "Ru", "Ru", "Ru", "Ru"], "positions_angstrom": [[-10.279, -1.45, 5.5], [-14.392, -1.45, 5.5], [-2.054, 1.458, 5.5], [-6.166, 1.458, 5.5], [-10.279, 1.458, 5.5], [-10.279, -4.359, 5.5], [-6.166, 4.366, 5.5], [-6.166, -1.45, 5.5], [-8.225, -2.909, 5.63], [-12.337, -2.909, 5.63], [-4.112, 5.815, 5.63], [-4.112, -0.001, 5.63], [-8.225, -0.001, 5.63], [-12.337, -0.001, 5.63], [-4.112, 2.907, 5.63], [-8.225, 2.907, 5.63], [-8.225, -1.454, 7.602], [-12.338, -1.454, 7.602], [-12.338, -4.362, 7.602], [-4.113, 1.454, 7.602], [-8.225, 1.454, 7.602], [-12.338, 1.454, 7.602], [-4.113, 4.362, 7.602], [-4.113, -1.454, 7.602], [-10.282, -2.908, 7.602], [-2.056, 2.908, 7.602], [-2.056, -0.0, 7.602], [-6.169, -0.0, 7.602], [-10.282, -0.0, 7.602], [-14.394, 0.0, 7.602], [-6.169, 2.908, 7.602], [-6.169, -2.908, 7.602], [-10.289, -1.429, 9.669], [-14.387, -1.467, 9.651], [-2.04, 1.424, 9.623], [-6.172, 1.456, 9.636], [-10.298, 1.483, 9.64], [-10.284, -4.35, 9.692], [-6.156, 4.341, 9.631], [-6.189, -1.436, 9.633], [-8.231, -2.905, 9.646], [-12.338, -2.906, 9.636], [-0.009, -0.003, 9.634], [-4.112, -0.006, 9.624], [-8.217, 0.008, 9.64], [-12.338, 0.003, 9.645], [-4.127, 2.9, 9.627], [-8.204, 2.912, 9.64], [-8.216, -1.392, 11.893], [-12.372, -1.442, 11.767], [-12.352, -4.386, 11.809], [-4.087, 1.402, 11.74], [-8.204, 1.472, 11.818], [-12.358, 1.504, 11.823], [-4.096, 4.322, 11.792], [-4.095, -1.474, 11.751], [-10.282, -2.829, 11.648], [-14.423, -3.016, 11.597], [-2.076, -0.086, 11.635], [-6.133, 0.044, 11.653], [-10.251, 0.125, 11.635], [-14.422, -0.05, 11.618], [-6.143, 2.885, 11.692], [-10.245, 3.005, 11.631], [-8.226, 5.758, 13.73], [-6.032, 4.282, 13.988], [-8.001, 8.53, 13.762], [-10.661, 4.51, 13.934], [-8.443, 2.987, 13.781], [-10.402, 7.271, 13.993], [-13.126, 3.342, 13.997], [-10.938, 1.764, 13.88], [-12.842, 6.058, 13.905], [-15.588, 2.22, 13.985], [-13.414, 0.686, 13.991], [-15.308, 4.858, 13.886], [-18.103, 1.186, 13.924], [-15.891, -0.408, 13.94], [-17.829, 3.862, 13.917], [-9.729, 5.844, 16.028], [-7.575, 4.33, 15.998], [-9.471, 8.586, 16.036], [-12.191, 4.689, 16.029], [-9.997, 3.121, 16.012], [-11.947, 7.414, 16.013], [-14.674, 3.532, 16.055], [-12.447, 1.971, 16.041], [-14.393, 6.226, 16.02], [-17.162, 2.404, 16.023], [-14.958, 0.823, 16.051], [-16.849, 5.089, 16.022], [-7.307, 7.053, 15.986], [-17.437, -0.306, 16.041], [-19.368, 3.933, 16.003], [-8.183, 5.744, 18.164], [-5.989, 4.193, 18.164], [-7.909, 8.458, 18.164], [-10.65, 4.581, 18.164], [-8.457, 3.03, 18.164], [-10.376, 7.295, 18.164], [-13.118, 3.417, 18.164], [-10.925, 1.866, 18.164], [-12.844, 6.132, 18.164], [-15.586, 2.254, 18.164], [-13.392, 0.703, 18.164], [-15.312, 4.968, 18.164], [-18.053, 1.091, 18.164], [-15.86, -0.46, 18.164], [-17.779, 3.805, 18.164], [-9.736, 5.873, 20.292], [-7.543, 4.322, 20.292], [-9.462, 8.587, 20.292], [-12.204, 4.71, 20.292], [-10.011, 3.159, 20.292], [-11.93, 7.424, 20.292], [-14.672, 3.546, 20.292], [-12.478, 1.996, 20.292], [-14.398, 6.261, 20.292], [-17.139, 2.383, 20.292], [-14.946, 0.832, 20.292], [-16.865, 5.098, 20.292], [-7.269, 7.036, 20.292], [-17.414, -0.331, 20.292], [-19.333, 3.934, 20.292]]}, "structure_relaxed_by_DFT": {"cell_angstrom": [[-4.113, 5.816, 0.0], [-12.338, -5.816, 0.0], [0.0, 0.0, 25.792]], "elements": ["Si", "Si", "Si", "Si", "Si", "Si", "Si", "Si", "Ru", "Ru", "Ru", "Ru", "Ru", "Ru", "Ru", "Ru", "Si", "Si", "Si", "Si", "Si", "Si", "Si", "Si", "Ru", "Ru", "Ru", "Ru", "Ru", "Ru", "Ru", "Ru", "Si", "Si", "Si", "Si", "Si", "Si", "Si", "Si", "Ru", "Ru", "Ru", "Ru", "Ru", "Ru", "Ru", "Ru", "Si", "Si", "Si", "Si", "Si", "Si", "Si", "Si", "Ru", "Ru", "Ru", "Ru", "Ru", "Ru", "Ru", "Ru", "Ru", "Ru", "Ru", "Ru", "Ru", "Ru", "Ru", "Ru", "Ru", "Ru", "Ru", "Ru", "Ru", "Ru", "Ru", "Ru", "Ru", "Ru", "Ru", "Ru", "Ru", "Ru", "Ru", "Ru", "Ru", "Ru", "Ru", "Ru", "Ru", "Ru", "Ru", "Ru", "Ru", "Ru", "Ru", "Ru", "Ru", "Ru", "Ru", "Ru", "Ru", "Ru", "Ru", "Ru", "Ru", "Ru", "Ru", "Ru", "Ru", "Ru", "Ru", "Ru", "Ru", "Ru", "Ru", "Ru", "Ru", "Ru", "Ru", "Ru"], "positions_angstrom": [[-10.279, -1.45, 5.5], [-14.392, -1.45, 5.5], [-2.054, 1.458, 5.5], [-6.166, 1.458, 5.5], [-10.279, 1.458, 5.5], [-10.279, -4.359, 5.5], [-6.166, 4.366, 5.5], [-6.166, -1.45, 5.5], [-8.225, -2.909, 5.63], [-12.337, -2.909, 5.63], [-4.112, 5.815, 5.63], [-4.112, -0.001, 5.63], [-8.225, -0.001, 5.63], [-12.337, -0.001, 5.63], [-4.112, 2.907, 5.63], [-8.225, 2.907, 5.63], [-8.225, -1.454, 7.602], [-12.338, -1.454, 7.602], [-12.338, -4.362, 7.602], [-4.113, 1.454, 7.602], [-8.225, 1.454, 7.602], [-12.338, 1.454, 7.602], [-4.113, 4.362, 7.602], [-4.113, -1.454, 7.602], [-10.282, -2.908, 7.602], [-2.056, 2.908, 7.602], [-2.056, 0.0, 7.602], [-6.169, 0.0, 7.602], [-10.282, 0.0, 7.602], [-14.394, 0.0, 7.602], [-6.169, 2.908, 7.602], [-6.169, -2.908, 7.602], [-10.293, -1.424, 9.649], [-14.388, -1.479, 9.633], [-2.041, 1.428, 9.605], [-6.175, 1.452, 9.614], [-10.3, 1.486, 9.62], [-10.287, -4.358, 9.677], [-6.158, 4.347, 9.61], [-6.19, -1.442, 9.611], [-8.222, -2.918, 9.628], [-12.347, -2.911, 9.633], [-0.017, -0.002, 9.627], [-4.115, -0.002, 9.6], [-8.213, -0.005, 9.626], [-12.342, -0.002, 9.642], [-4.134, 2.905, 9.615], [-8.203, 2.907, 9.618], [-8.235, -1.384, 11.842], [-12.352, -1.448, 11.747], [-12.345, -4.4, 11.788], [-4.113, 1.413, 11.745], [-8.212, 1.485, 11.809], [-12.358, 1.507, 11.788], [-4.12, 4.318, 11.795], [-4.111, -1.46, 11.749], [-10.271, -2.843, 11.607], [-14.443, -3.033, 11.597], [-2.104, -0.091, 11.619], [-6.132, 0.047, 11.63], [-10.24, 0.134, 11.608], [-14.439, -0.082, 11.606], [-6.168, 2.883, 11.662], [-10.236, 3.014, 11.614], [-8.202, 5.767, 13.736], [-6.012, 4.278, 13.927], [-7.952, 8.54, 13.776], [-10.669, 4.518, 13.899], [-8.443, 2.998, 13.78], [-10.399, 7.27, 13.933], [-13.13, 3.362, 13.953], [-10.939, 1.785, 13.862], [-12.852, 6.072, 13.885], [-15.601, 2.265, 13.95], [-13.401, 0.698, 13.947], [-15.318, 4.912, 13.891], [-18.08, 1.178, 13.883], [-15.869, -0.387, 13.924], [-17.806, 3.875, 13.881], [-9.735, 5.851, 15.99], [-7.549, 4.334, 15.958], [-9.482, 8.58, 15.998], [-12.178, 4.692, 15.996], [-10.002, 3.129, 15.992], [-11.921, 7.416, 15.97], [-14.672, 3.539, 16.024], [-12.449, 1.984, 16.009], [-14.39, 6.239, 16.007], [-17.162, 2.396, 16.003], [-14.955, 0.841, 16.014], [-16.856, 5.098, 16.002], [-7.285, 7.059, 15.965], [-17.446, -0.321, 16.006], [-19.353, 3.943, 15.976], [-8.176, 5.746, 18.087], [-5.982, 4.195, 18.087], [-7.902, 8.46, 18.087], [-10.644, 4.582, 18.087], [-8.45, 3.031, 18.087], [-10.369, 7.297, 18.087], [-13.111, 3.419, 18.087], [-10.918, 1.868, 18.087], [-12.837, 6.133, 18.087], [-15.579, 2.256, 18.087], [-13.385, 0.705, 18.087], [-15.305, 4.97, 18.087], [-18.046, 1.093, 18.087], [-15.853, -0.458, 18.087], [-17.772, 3.807, 18.087], [-9.73, 5.875, 20.215], [-7.536, 4.324, 20.215], [-9.455, 8.589, 20.215], [-12.197, 4.712, 20.215], [-10.004, 3.161, 20.215], [-11.923, 7.426, 20.215], [-14.665, 3.548, 20.215], [-12.471, 1.997, 20.215], [-14.391, 6.263, 20.215], [-17.132, 2.385, 20.215], [-14.939, 0.834, 20.215], [-16.858, 5.099, 20.215], [-7.262, 7.038, 20.215], [-17.407, -0.329, 20.215], [-19.326, 3.936, 20.215]]}, "notes_on_the_results": {"warnings": ["The ceramic itself would cleave for less than the work of adhesion, at 4.16 J/m²."]}, "run_times": ["search of a film's placings with PET-MAD (124 atoms): 83 s on 16 vCPUs (AMD EPYC).", "r²SCAN+rVV10 relaxation of a slab, 5 runs (60 to 124 atoms): 59 to 274 s each on 16 vCPUs (AMD EPYC)."]}